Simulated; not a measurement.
{"formula": "LiNiInF6", "space_group": "P4_2nm", "property": "relaxed structure and formation energy", "method": {"name": "r²SCAN+U (U = 2.4 eV on Ni)", "program": "dft", "known_error": "On oxides and halides with a U in our tests, it missed measured formation enthalpies by 0.03 eV per atom and volumes by 1% on average. Its competing phases and elements may have used any of our builds. Put on one zero, their energies agreed within 0.13 meV per atom in nine of ten, but about one magnetic run in fifty ended in another state."}, "notes": ["A learned potential took the relaxation's first steps, and DFT finished it. No distortion of lower symmetry was looked for, except any that an order of spins or orbitals brings, so the crystal may be unstable against one.", "The hull is built from a list of measured and predicted phases of these elements, in the same method. Most of those were relaxed by a learned potential and then loosely by DFT, which in a few left the potential's cell as it was.", "The energies of the metals with a U, and of O₂, F₂ and Cl₂, each have a shift that is fitted to measured formation enthalpies.", "In our tests on fluorides of Cr and Co, the method favoured the metal's higher valence by about 0.2 eV per metal atom, which bears on the energy above the hull.", "A label such as F1 counts that element's sites, in the structure's order.", "The formation energy is relative to bcc Li, Ni's fitted energy, tetragonal In and F₂'s fitted energy.", "Our list of phases has no other structure of this formula, so none was compared.", "Its gap is called direct or indirect in the zone of the magnetic cell, which is twice as large as the crystal's primitive cell and folds its bands.", "In our tests on five chlorides and bromides, the gap in r²SCAN with a U was up to 1.5 eV too narrow. We have tested no fluoride, whose gap may be several eV too narrow.", "r²SCAN+U can choose the wrong magnetic order, or give one to a crystal that really has none."], "values": {"formation_energy_eV_per_atom": -2.74, "energy_above_hull_meV_per_atom": 8, "band_gap_eV": 4.69, "gap_is_direct": false, "least_direct_gap_eV": 4.72, "density_g_per_cm3": 4.62, "volume_Å3_per_atom": 11.76, "magnetic_order": "antiferromagnetic", "kind_of_order_is_decided_in_this_method": true, "net_moment_μB_per_formula_unit": 0.0, "dimensions_of_bonding": 3, "is_polar": true, "nearest_neighbours_Å": {"Ni–F": 2.0, "Li–F": 2.02, "In–F": 2.08}, "neighbours": {"Li": "6 F (2 at 2.02, 2 at 2.03 and 2 at 2.07 Å) [LiF₆ octahedron, angles 79 to 100°]", "Ni": "6 F (2 at 2.00, 2 at 2.01 and 2 at 2.02 Å) [NiF₆ octahedron, angles 79 to 99°]", "In": "6 F (4 at 2.08 and 2 at 2.09 Å) [InF₆ octahedron, angles 79 to 100°]", "F1": "1 Ni at 2.01 Å, 1 Li at 2.02 Å and 1 In at 2.08 Å", "F2": "1 Ni at 2.02 Å, 1 Li at 2.03 Å and 1 In at 2.09 Å", "F3": "1 Ni at 2.00 Å, 1 Li at 2.07 Å and 1 In at 2.08 Å"}, "shortest_distances_of_other_pairs_Å": {"Li–Ni": 3.11, "Li–In": 3.14, "Ni–In": 3.14}, "lowest_mixture_of_other_formulas": [{"formula": "LiInF4", "space_group": "I4_1/a", "share_of_atoms": 0.667, "formation_energy_eV_per_atom": -2.967, "structure_is_from": "our own calculations"}, {"formula": "NiF2", "space_group": "P4_2/mnm", "share_of_atoms": 0.333, "formation_energy_eV_per_atom": -2.309, "structure_is_from": "the Materials Project"}], "energy_above_that_mixture_meV_per_atom": 8}, "structure": {"cell": {"a": 4.749, "c": 9.387}, "sites": [["Li", "2a", 0, 0, 0], ["Ni", "2a", 0, 0, 0.3312], ["In", "2a", 0, 0, 0.6658], ["F", "4c", 0.1908, 0.1908, 0.1667], ["F", "4c", 0.1976, 0.1976, 0.4938], ["F", "4c", 0.2018, 0.2018, 0.8339]], "relaxed_in": "r²SCAN+U (U = 2.4 eV on Ni)", "before_relaxation": {"source": "a calculated one from the Alexandria database", "space_group": "P4_2nm", "cell": {"a": 4.811, "c": 9.553}, "sites": [["Li", "2a", 0, 0, 0], ["Ni", "2a", 0, 0, 0.3308], ["In", "2a", 0, 0, 0.665], ["F", "4c", 0.1908, 0.1908, 0.1675], ["F", "4c", 0.1965, 0.1965, 0.4934], ["F", "4c", 0.2023, 0.2023, 0.8328]]}}, "notes_on_the_results": {"notes": ["The lowest orders that were compared lie within 1 meV per magnetic atom of each other, so in this method the crystal would order only below about 10 K, if at all, unless other pairs of spins couple more strongly.", "Through its 6 F, Li shares edges with 1 Ni and 1 In, and corners with 4 Ni and 4 In. Through its 6 F, Ni shares edges with 1 Li and 1 In, and corners with 4 Li and 4 In. Through its 6 F, In shares edges with 1 Li and 1 Ni, and corners with 4 Li and 4 Ni.", "The relaxed crystal is itself among the listed phases, one from Alexandria.", "Occupations of the d shells' natural orbitals, out of 1 for each spin, with U = 2.4 eV on Ni: Ni, majority 1.00 × 5 and minority 1.00 × 3, 0.10 × 2."]}, "run_times": {"relaxation_and_ground_state": ["The learned potential PET-OMat, first guess at the structure, which DFT may not use (18 atoms): 8 s on 4 vCPUs (AMD EPYC).", "r²SCAN+U single point, 8 runs: from 10 s (18 atoms, 75 k-points, light settings) to 35 s (18 atoms, 192 k-points, spin-polarised) on 4 vCPUs (AMD EPYC), summing to 2.6 min.", "r²SCAN+U single point, 5 runs (spin-polarised): from 10 s (36 atoms, 32 k-points, light settings) to 55 s (36 atoms, 96 k-points) on 16 vCPUs, summing to 1.8 min.", "r²SCAN+U relaxation (18 atoms, 75 k-points, spin-polarised, 6 steps): 14 s on 16 vCPUs (AMD EPYC).", "r²SCAN+U single point with band energies, 2 runs (36 atoms, 96 k-points, spin-polarised): 53 s (bands at 31 k-points) and 85 s (bands at 75 k-points) on 16 vCPUs (AMD EPYC).", "Together these used 79 vCPU-minutes."]}}